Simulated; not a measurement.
{"formula": "HfNb2B6", "space_group": "P6/mmm", "property": "electric field gradients and quadrupole couplings", "method": {"name": "r²SCAN", "program": "dft", "known_error": "In our tests on 74 crystals, 83 quadrupole couplings of various elements lay typically 10% from the measured ones, and within 25% four times in five, though small ones can be far off."}, "notes": ["The gradients are for atoms at rest. Vzz is the tensor's principal value of largest size. A coupling is the size of eQVzz/h, for the isotope's tabulated quadrupole moment Q (Stone, IAEA, INDC(NDS)-0833, 2021).", "Spin–orbit coupling is left out, which can move the gradients at and beside Hf. In our tests it moved some heavy elements' by next to nothing, and Bi's in Bi₂Se₃ by over half."], "caution": "Some of these results are doubtful; see the notes after them.", "structure": {"cell": {"a": 5.393, "c": 3.371}, "sites": [["Hf", "1a", 0, 0, 0], ["Nb", "2c", "1/3", "2/3", 0], ["B", "6k", 0.3345, 0, 0.5]], "relaxed_in": "r²SCAN", "starting_structure": "a calculated one from the Alexandria database"}, "values": {"sites": {"Hf": {"Vzz_1e21_V_per_m2": 7.91, "asymmetry": 0.0, "isotope": "177Hf", "quadrupole_coupling_size_MHz": 645, "highest_NQR_line_MHz": 138}, "Nb": {"Vzz_1e21_V_per_m2": 5.23, "asymmetry": 0.0, "isotope": "93Nb", "quadrupole_coupling_size_MHz": 40.4, "highest_NQR_line_MHz": 6.74}, "B": {"Vzz_1e21_V_per_m2": -0.15, "asymmetry": 0.03, "Vzz_axis": "at right angles to c (towards a neighbouring B)", "isotope": "11B", "quadrupole_coupling_size_MHz": 0.143, "highest_NQR_line_MHz": 0.071}}}, "ground_state": {"method": "r²SCAN", "program": "dft", "energy_above_hull_meV_per_atom": 5, "magnetic_order": "none"}, "notes_on_the_results": {"notes": ["Among the atoms of B, Vzz lies along 3 different directions.", "By Löwdin's projections, B's p orbital along the axis of Vzz holds 0.85 electrons, and the two across it 0.87 each on average. These counts move charge from anions to cations, so they compare only between sites with like neighbours, and to about 0.03 electron. In our tests an imbalance of under 0.2 electron followed the gradient poorly.", "At Hf and Nb, a coarser mesh of k-points may change the gradient by up to a quarter, or by 0.04 × 10²¹ V/m² where it is small."]}, "run_times": {"this_property": ["r²SCAN single point with electric field gradients (9 atoms, 5,400 k-points): 8 s on 16 vCPUs (AMD EPYC).", "r²SCAN single point with electric field gradients (9 atoms, 2,736 k-points): 15 s on 4 vCPUs (AMD EPYC).", "r²SCAN single point (9 atoms, 1,215 k-points): 13 s on 4 vCPUs (AMD EPYC).", "Together these used 4.0 vCPU-minutes."]}}